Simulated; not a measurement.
{"formula": "La3FeAl3Si2", "space_group": "P-62m", "property": "plasma frequency and Fermi velocity", "method": {"name": "r²SCAN", "program": "The DFT code and BoltzTraP2 26.3.1", "known_error": "In our tests on 28 metals, its plasma frequencies missed the measured ones by 13% in the median and were mostly too high, most of all in the magnets Fe and FeSn, at 1.7 and 2.6 times the measured."}, "notes": ["BoltzTraP2 interpolated the bands from 244 irreducible k-points. The sums over the Fermi surface are at 300 K, without spin–orbit coupling, averaged over magnetic domains. The plasma frequency is Drude's, unscreened. All electrons are taken to have one mean free path λ, which isn't calculated. Correlations that make electrons heavier are left out.", "These are the figures of the magnetic order that is given, and can change much with that order.", "The remaining notes are on the crystal's structure and ground state.", "r²SCAN puts the magnetic metals Cr, Fe and Co too low in energy beside many of their compounds, so one that has been made can seem unstable, most of all where that element is among its competing phases.", "r²SCAN can give a metal moments that are too large, or that the real one lacks, and can choose the wrong order."], "caution": "The crystal's structure or ground state is in some doubt; see the notes after the results.", "structure": {"cell": {"a": 7.217, "c": 4.399}, "sites": [["La", "3f", 0.4075, 0, 0], ["Fe", "1a", 0, 0, 0], ["Al", "3g", 0.7767, 0, 0.5], ["Si", "2d", "1/3", "2/3", 0.5]], "relaxed_in": "r²SCAN", "starting_structure": "a calculated one from the Alexandria database"}, "values": {"plasma_frequency_eV": 0.99, "rms_fermi_velocity_1e5_m_per_s": 1.63, "resistivity_times_mean_free_path_1e-16_ohm_m2": 87.6, "lowest_plasma_frequency_eV": 0.94, "highest_plasma_frequency_eV": 1.09, "resistivity_times_mean_free_path_along_best_axis_1e-16_ohm_m2": 77.1, "resistivity_times_mean_free_path_along_worst_axis_1e-16_ohm_m2": 94.0}, "ground_state": {"method": "r²SCAN", "program": "dft", "energy_above_hull_meV_per_atom": 88, "magnetic_order": "antiferromagnetic"}, "notes_on_the_results": {"notes": ["The plasma frequency is 0.94 eV in the ab plane and 1.09 along c, with a root mean square of 0.99. On their own k-mesh, these sums have 0.31 states per eV and atom at the Fermi level.", "The resistivity times λ is 94.0 × 10⁻¹⁶ Ω m² in the ab plane and 77.1 along c, with a harmonic mean of 87.6.", "The remaining notes are on the crystal's structure and ground state.", "In its magnetic order, a distortion strains the crystal by up to 0.3% and shifts atoms by up to 0.01 Å, which is averaged out in the structure that is given."]}, "run_times": {"this_property": ["r²SCAN single point with band energies, 5 runs (18 atoms, 240 k-points, spin-polarised): from 40 s (bands at 38 k-points) to 2.9 min (bands at 102 k-points) on 16 vCPUs, summing to 8.0 min.", "BoltzTraP2, band interpolation and Boltzmann transport, 3 runs (18 atoms): from 4 s (12 bands, 38 irreducible k-points) to 5 s (14 bands, 244 irreducible k-points) on 4 vCPUs, summing to 13 s.", "Together these used 2.1 vCPU-hours."]}}